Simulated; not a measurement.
{"material": "amorphous Dy₀.₆Al₀.₄O₁.₅ on 4H-SiC", "family": "amorphous insulators on GaN and silicon carbide", "design": {"channel": "4H-SiC", "host": "Dy", "guest": "Al", "share": 0.4, "nitrogen": 0}, "what": "one periodic stack of amorphous Dy₀.₆Al₀.₄O₁.₅ and 4H-SiC(0001), with two interfaces", "formula": "Al16Dy24C120H24O72Si120", "method": "Quenched from the melt with the learned potential PET-MAD, and partly relaxed in r²SCAN (our DFT code) with the channel's inner planes held. The barriers use this stack's line-up, HSE06 edges for the channel, and dielectric-dependent PBE0 edges for the vibrating glass. The channel is two mirrored halves, whose backs are capped with hydrogen and face each other across a gap.", "check_against_measurements": {"summary": "Barriers for holes were compared with 18 photoemission values from three groups, mostly of simple oxides on GaN. A change of insulator within one group's values was 0.63 eV off, against 1.03 eV for predicting no change, but among the metal oxides alone it was hardly better than predicting no change. Barriers for electrons failed the same check (1.6 eV off, no better than no change), and oxynitrides, the interface's own dipole and the other properties are unchecked.", "properties": {"barrier for holes": {"bar": "missed, with an error in a change of 0.63 eV, where 0.5 was allowed and predicting no change gives 1.03", "least_change_taken_as_resolved": "0.65 eV"}}, "failed": {"barrier for electrons": "an error in a change of 1.63 eV, against a bar of 0.50 and 1.60 for predicting no change"}}, "known_limit": "Against 12 measured cases on GaN and SiC, ten of this method's conduction edges were within about 0.8 eV, as often high as low. MgO's was about 3 eV too low, and that of an oxide of Al and Ti 1.5 eV too high. So a change in the barrier for electrons between insulators was no better than predicting none. Where our DFT code holds a lanthanide's 4f shell in the core, it uses pslibrary's PAW files with an added f projector. That projector was set by agreement with VASP, so a repeat in VASP isn't wholly independent.", "caveats": ["The learned potential treated Dy as Y. DFT has Dy with its 4f shell in the core, so the edges leave out any 4f levels.", "By our own rule, a cell is partly crystallised if its cations' strongest Bragg peak is over half a perfect crystal's. Glassy ones have 0.15 to 0.4 of it, and some lie between.", "The hybrid's gaps of these glasses can miss those of real films by about 2 eV either way. Silica's is 9.9 eV against a measured 8.9 (Afanas'ev and Stesmans, 2000), and MgO's barriers on GaN are 2.3 eV for holes and 0.1 for electrons, against a measured 1.2 and 2.8 (Supardan and colleagues, 2019)."], "quench_ps": 13.8, "partly_crystallised": false, "strongest_bragg_peak_of_the_cations": 0.335, "barriers_ev": {"electrons": 0.427, "holes": 2.69}, "r2scan_gap_at_one_k_point_ev": 2.603, "largest_force_left_ev_angstrom": 0.125, "structure_from_learned_potential": {"lattice_angstrom": [[9.228, 5.328, 0.0], [-9.228, 5.328, 0.0], [0.0, 0.0, 44.732]], "sites_fractional": [["Si", 0.999, 0.5005, 0.6121], ["Si", 0.169, 0.8294, 0.6104], ["Si", 0.0006, 0.9974, 0.6138], ["Si", 0.1669, 0.3342, 0.6124], ["Si", 0.3304, 0.6666, 0.6106], ["Si", 0.3304, 0.1675, 0.6116], ["Si", 0.5002, 0.5013, 0.6104], ["Si", 0.6654, 0.8322, 0.6142], ["Si", 0.4963, 0.998, 0.6136], ["Si", 0.6637, 0.3362, 0.6146], ["Si", 0.8307, 0.6667, 0.6124], ["Si", 0.8335, 0.165, 0.6151], ["C", 0.1655, 0.6637, 0.5967], ["C", 0.3335, 0.0005, 0.5982], ["C", 0.1632, 0.1663, 0.5986], ["C", 0.332, 0.5003, 0.5979], ["C", 0.4992, 0.834, 0.599], ["C", 0.4995, 0.3338, 0.5983], ["C", 0.6662, 0.6683, 0.5981], ["C", 0.8333, 0.9991, 0.6], ["C", 0.6655, 0.1669, 0.6012], ["C", 0.8302, 0.4992, 0.5989], ["C", 0.0009, 0.8321, 0.5989], ["C", 0.9984, 0.3312, 0.5994], ["Si", 0.1663, 0.6659, 0.5554], ["Si", 0.3338, 0.0002, 0.5562], ["Si", 0.1654, 0.1665, 0.5564], ["Si", 0.3327, 0.4999, 0.5558], ["Si", 0.5002, 0.8339, 0.5565], ["Si", 0.5006, 0.3335, 0.5562], ["Si", 0.6668, 0.6674, 0.5562], ["Si", 0.8335, 0.0001, 0.5572], ["Si", 0.6666, 0.1668, 0.5574], ["Si", 0.8322, 0.4995, 0.5567], ["Si", 1.0, 0.8332, 0.5564], ["Si", 0.9993, 0.3322, 0.5568], ["C", 0.1667, 0.5, 0.5424], ["C", 0.3333, 0.8333, 0.5424], ["C", 0.1667, 1.0, 0.5424], ["C", 0.3333, 0.3333, 0.5424], ["C", 0.5, 0.6667, 0.5424], ["C", 0.5, 0.1667, 0.5424], ["C", 0.6667, 0.5, 0.5424], ["C", 0.8333, 0.8333, 0.5424], ["C", 0.6667, 1.0, 0.5424], ["C", 0.8333, 0.3333, 0.5424], ["C", 0.0, 0.6667, 0.5424], ["C", 0.0, 0.1667, 0.5424], ["Si", 0.1667, 0.5, 0.5001], ["Si", 0.3333, 0.8333, 0.5001], ["Si", 0.1667, 1.0, 0.5001], ["Si", 0.3333, 0.3333, 0.5001], ["Si", 0.5, 0.6667, 0.5001], ["Si", 0.5, 0.1667, 0.5001], ["Si", 0.6667, 0.5, 0.5001], ["Si", 0.8333, 0.8333, 0.5001], ["Si", 0.6667, 1.0, 0.5001], ["Si", 0.8333, 0.3333, 0.5001], ["Si", 0.0, 0.6667, 0.5001], ["Si", 0.0, 0.1667, 0.5001], ["C", 0.1667, 0.6667, 0.486], ["C", 0.3333, 0.0, 0.486], ["C", 0.1667, 0.1667, 0.486], ["C", 0.3333, 0.5, 0.486], ["C", 0.5, 0.8333, 0.486], ["C", 0.5, 0.3333, 0.486], ["C", 0.6667, 0.6667, 0.486], ["C", 0.8333, 0.0, 0.486], ["C", 0.6667, 0.1667, 0.486], ["C", 0.8333, 0.5, 0.486], ["C", 0.0, 0.8333, 0.486], ["C", 0.0, 0.3333, 0.486], ["Si", 0.1667, 0.6667, 0.4438], ["Si", 0.3333, 0.0, 0.4438], ["Si", 0.1667, 0.1667, 0.4438], ["Si", 0.3333, 0.5, 0.4438], ["Si", 0.5, 0.8333, 0.4438], ["Si", 0.5, 0.3333, 0.4438], ["Si", 0.6667, 0.6667, 0.4438], ["Si", 0.8333, 0.0, 0.4438], ["Si", 0.6667, 0.1667, 0.4438], ["Si", 0.8333, 0.5, 0.4438], ["Si", 0.0, 0.8333, 0.4438], ["Si", 0.0, 0.3333, 0.4438], ["C", 1.0, 0.5, 0.4298], ["C", 0.1667, 0.8333, 0.4298], ["C", 0.0, 0.0, 0.4298], ["C", 0.1667, 0.3333, 0.4298], ["C", 0.3333, 0.6667, 0.4298], ["C", 0.3333, 0.1667, 0.4298], ["C", 0.5, 0.5, 0.4298], ["C", 0.6667, 0.8333, 0.4298], ["C", 0.5, 1.0, 0.4298], ["C", 0.6667, 0.3333, 0.4298], ["C", 0.8333, 0.6667, 0.4298], ["C", 0.8333, 0.1667, 0.4298], ["Si", 1.0, 0.5, 0.3875], ["Si", 0.1667, 0.8333, 0.3875], ["Si", 0.0, 0.0, 0.3875], ["Si", 0.1667, 0.3333, 0.3875], ["Si", 0.3333, 0.6667, 0.3875], ["Si", 0.3333, 0.1667, 0.3875], ["Si", 0.5, 0.5, 0.3875], ["Si", 0.6667, 0.8333, 0.3875], ["Si", 0.5, 1.0, 0.3875], ["Si", 0.6667, 0.3333, 0.3875], ["Si", 0.8333, 0.6667, 0.3875], ["Si", 0.8333, 0.1667, 0.3875], ["C", 0.1667, 0.6667, 0.3734], ["C", 0.3333, 0.0, 0.3734], ["C", 0.1667, 0.1667, 0.3734], ["C", 0.3333, 0.5, 0.3734], ["C", 0.5, 0.8333, 0.3734], ["C", 0.5, 0.3333, 0.3734], ["C", 0.6667, 0.6667, 0.3734], ["C", 0.8333, 0.0, 0.3734], ["C", 0.6667, 0.1667, 0.3734], ["C", 0.8333, 0.5, 0.3734], ["C", 0.0, 0.8333, 0.3734], ["C", 0.0, 0.3333, 0.3734], ["H", 0.1667, 0.6667, 0.3495], ["H", 0.3333, 0.0, 0.3495], ["H", 0.1667, 0.1667, 0.3495], ["H", 0.3333, 0.5, 0.3495], ["H", 0.5, 0.8333, 0.3495], ["H", 0.5, 0.3333, 0.3495], ["H", 0.6667, 0.6667, 0.3495], ["H", 0.8333, 0.0, 0.3495], ["H", 0.6667, 0.1667, 0.3495], ["H", 0.8333, 0.5, 0.3495], ["H", 0.0, 0.8333, 0.3495], ["H", 0.0, 0.3333, 0.3495], ["Si", 0.0019, 0.512, 0.0003], ["Si", 0.1702, 0.8399, 0.9991], ["Si", 0.0033, 0.0062, 0.9998], ["Si", 0.1698, 0.3388, 0.0011], ["Si", 0.3368, 0.6729, 0.9993], ["Si", 0.3321, 0.1715, 0.001], ["Si", 0.5006, 0.5028, 0.0003], ["Si", 0.6724, 0.8424, 0.9995], ["Si", 0.4994, 0.0036, 0.9991], ["Si", 0.6608, 0.3336, 0.9979], ["Si", 0.8388, 0.6724, 0.999], ["Si", 0.8339, 0.1685, 0.0004], ["C", 0.1699, 0.6732, 0.014], ["C", 0.3337, 0.0048, 0.0138], ["C", 0.1668, 0.1709, 0.015], ["C", 0.3356, 0.5053, 0.0141], ["C", 0.5035, 0.8384, 0.0135], ["C", 0.4994, 0.3363, 0.0146], ["C", 0.6699, 0.6717, 0.0125], ["C", 0.8368, 0.0048, 0.0146], ["C", 0.6674, 0.1707, 0.0131], ["C", 0.8307, 0.5022, 0.013], ["C", 0.002, 0.8379, 0.0136], ["C", 0.0011, 0.3409, 0.013], ["Si", 0.1674, 0.6679, 0.0561], ["Si", 0.3332, 0.0006, 0.056], ["Si", 0.1666, 0.1671, 0.0567], ["Si", 0.3338, 0.5009, 0.0563], ["Si", 0.5007, 0.8343, 0.0559], ["Si", 0.5001, 0.3337, 0.0564], ["Si", 0.6675, 0.6676, 0.0557], ["Si", 0.8337, 0.0005, 0.0564], ["Si", 0.6665, 0.1674, 0.0557], ["Si", 0.8324, 0.5002, 0.0558], ["Si", 0.0003, 0.834, 0.056], ["Si", 0.0, 0.3348, 0.056], ["C", 0.1667, 0.5, 0.0702], ["C", 0.3333, 0.8333, 0.0702], ["C", 0.1667, 1.0, 0.0702], ["C", 0.3333, 0.3333, 0.0702], ["C", 0.5, 0.6667, 0.0702], ["C", 0.5, 0.1667, 0.0702], ["C", 0.6667, 0.5, 0.0702], ["C", 0.8333, 0.8333, 0.0702], ["C", 0.6667, 1.0, 0.0702], ["C", 0.8333, 0.3333, 0.0702], ["C", 0.0, 0.6667, 0.0702], ["C", 0.0, 0.1667, 0.0702], ["Si", 0.1667, 0.5, 0.1126], ["Si", 0.3333, 0.8333, 0.1126], ["Si", 0.1667, 1.0, 0.1126], ["Si", 0.3333, 0.3333, 0.1126], ["Si", 0.5, 0.6667, 0.1126], ["Si", 0.5, 0.1667, 0.1126], ["Si", 0.6667, 0.5, 0.1126], ["Si", 0.8333, 0.8333, 0.1126], ["Si", 0.6667, 1.0, 0.1126], ["Si", 0.8333, 0.3333, 0.1126], ["Si", 0.0, 0.6667, 0.1126], ["Si", 0.0, 0.1667, 0.1126], ["C", 0.1667, 0.6667, 0.1267], ["C", 0.3333, 0.0, 0.1267], ["C", 0.1667, 0.1667, 0.1267], ["C", 0.3333, 0.5, 0.1267], ["C", 0.5, 0.8333, 0.1267], ["C", 0.5, 0.3333, 0.1267], ["C", 0.6667, 0.6667, 0.1267], ["C", 0.8333, 0.0, 0.1267], ["C", 0.6667, 0.1667, 0.1267], ["C", 0.8333, 0.5, 0.1267], ["C", 0.0, 0.8333, 0.1267], ["C", 0.0, 0.3333, 0.1267], ["Si", 0.1667, 0.6667, 0.1689], ["Si", 0.3333, 0.0, 0.1689], ["Si", 0.1667, 0.1667, 0.1689], ["Si", 0.3333, 0.5, 0.1689], ["Si", 0.5, 0.8333, 0.1689], ["Si", 0.5, 0.3333, 0.1689], ["Si", 0.6667, 0.6667, 0.1689], ["Si", 0.8333, 0.0, 0.1689], ["Si", 0.6667, 0.1667, 0.1689], ["Si", 0.8333, 0.5, 0.1689], ["Si", 0.0, 0.8333, 0.1689], ["Si", 0.0, 0.3333, 0.1689], ["C", 1.0, 0.5, 0.1828], ["C", 0.1667, 0.8333, 0.1828], ["C", 0.0, 0.0, 0.1828], ["C", 0.1667, 0.3333, 0.1828], ["C", 0.3333, 0.6667, 0.1828], ["C", 0.3333, 0.1667, 0.1828], ["C", 0.5, 0.5, 0.1828], ["C", 0.6667, 0.8333, 0.1828], ["C", 0.5, 1.0, 0.1828], ["C", 0.6667, 0.3333, 0.1828], ["C", 0.8333, 0.6667, 0.1828], ["C", 0.8333, 0.1667, 0.1828], ["Si", 1.0, 0.5, 0.2251], ["Si", 0.1667, 0.8333, 0.2251], ["Si", 0.0, 0.0, 0.2251], ["Si", 0.1667, 0.3333, 0.2251], ["Si", 0.3333, 0.6667, 0.2251], ["Si", 0.3333, 0.1667, 0.2251], ["Si", 0.5, 0.5, 0.2251], ["Si", 0.6667, 0.8333, 0.2251], ["Si", 0.5, 1.0, 0.2251], ["Si", 0.6667, 0.3333, 0.2251], ["Si", 0.8333, 0.6667, 0.2251], ["Si", 0.8333, 0.1667, 0.2251], ["C", 0.1667, 0.6667, 0.2392], ["C", 0.3333, 0.0, 0.2392], ["C", 0.1667, 0.1667, 0.2392], ["C", 0.3333, 0.5, 0.2392], ["C", 0.5, 0.8333, 0.2392], ["C", 0.5, 0.3333, 0.2392], ["C", 0.6667, 0.6667, 0.2392], ["C", 0.8333, 0.0, 0.2392], ["C", 0.6667, 0.1667, 0.2392], ["C", 0.8333, 0.5, 0.2392], ["C", 0.0, 0.8333, 0.2392], ["C", 0.0, 0.3333, 0.2392], ["H", 0.1667, 0.6667, 0.2632], ["H", 0.3333, 0.0, 0.2632], ["H", 0.1667, 0.1667, 0.2632], ["H", 0.3333, 0.5, 0.2632], ["H", 0.5, 0.8333, 0.2632], ["H", 0.5, 0.3333, 0.2632], ["H", 0.6667, 0.6667, 0.2632], ["H", 0.8333, 0.0, 0.2632], ["H", 0.6667, 0.1667, 0.2632], ["H", 0.8333, 0.5, 0.2632], ["H", 0.0, 0.8333, 0.2632], ["H", 0.0, 0.3333, 0.2632], ["O", 0.8354, 0.1643, 0.6523], ["O", 0.8234, 0.8664, 0.7763], ["O", 0.1236, 0.9865, 0.7882], ["O", 0.001, 0.5049, 0.6478], ["O", 0.008, 0.1626, 0.919], ["O", 0.036, 0.7026, 0.9034], ["Dy", 0.0566, 0.1627, 0.6847], ["Al", 0.484, 0.337, 0.9435], ["O", 0.0132, 0.3288, 0.7045], ["O", 0.3815, 0.627, 0.8211], ["O", 0.2667, 0.9132, 0.6973], ["O", 0.858, 0.6783, 0.9612], ["Al", 0.8183, 0.0162, 0.937], ["O", 0.6213, 0.6616, 0.8592], ["O", 0.3401, 0.6749, 0.9635], ["O", 0.6544, 0.2589, 0.8046], ["O", 0.3113, 0.2791, 0.9152], ["Al", 0.346, 0.6829, 0.9253], ["O", 0.8337, 0.4428, 0.7502], ["Dy", 0.3318, 0.8014, 0.8103], ["Dy", 0.4088, 0.477, 0.8788], ["O", 0.3989, 0.1845, 0.7631], ["O", 0.4915, 0.5083, 0.6472], ["Al", 0.1598, 0.1826, 0.9439], ["Dy", 0.426, 0.1909, 0.8155], ["Dy", 0.6763, 0.3389, 0.8874], ["O", 0.5952, 0.4557, 0.9119], ["Dy", 0.0191, 0.8077, 0.6775], ["O", 0.6602, 0.8327, 0.6503], ["O", 0.1627, 0.8336, 0.9627], ["Al", 0.4459, 0.6746, 0.7248], ["O", 0.0145, 0.0239, 0.9631], ["O", 0.3244, 0.6612, 0.6485], ["O", 0.773, 0.0628, 0.8568], ["O", 0.39, 0.5669, 0.758], ["O", 0.3293, 0.9702, 0.8357], ["O", 0.3265, 0.1712, 0.6472], ["O", 0.7188, 0.657, 0.7303], ["O", 0.5809, 0.9001, 0.801], ["Dy", 0.1865, 0.4219, 0.8133], ["Dy", 0.0002, 0.3556, 0.9374], ["Al", 0.9498, 0.8317, 0.794], ["O", 0.2314, 0.1528, 0.7102], ["O", 0.6322, 0.3263, 0.9618], ["Dy", 0.0543, 0.5242, 0.8751], ["O", 0.6907, 0.5737, 0.8055], ["Al", 0.8137, 0.8532, 0.7363], ["O", 0.1879, 0.5354, 0.9115], ["O", 0.1569, 0.377, 0.8605], ["O", 0.646, 0.1644, 0.704], ["O", 0.5047, 0.4962, 0.9636], ["Al", 0.3423, 0.5141, 0.6635], ["Dy", 0.7772, 0.1263, 0.8123], ["O", 0.8246, 0.6729, 0.6488], ["Dy", 0.5753, 0.6837, 0.7913], ["Dy", 0.0005, 0.1341, 0.87], ["O", 0.9668, 0.6958, 0.7745], ["Al", 0.7524, 0.6355, 0.8425], ["O", 0.2919, 0.2919, 0.8058], ["O", 0.4846, 0.6554, 0.9098], ["O", 0.6784, 0.0377, 0.9168], ["O", 0.487, 0.0014, 0.9637], ["O", 0.8791, 0.3543, 0.8979], ["Dy", 0.6651, 0.9767, 0.6851], ["O", 0.1878, 0.3519, 0.6499], ["Al", 0.021, 0.6944, 0.9432], ["O", 0.607, 0.8254, 0.741], ["Dy", 0.6198, 0.2537, 0.7482], ["O", 0.1686, 0.332, 0.9643], ["Dy", 0.9453, 0.2858, 0.7493], ["O", 0.3243, 0.1884, 0.9639], ["O", 0.884, 0.5831, 0.6989], ["O", 0.9658, 0.3641, 0.7969], ["Dy", 0.4383, 0.1544, 0.6831], ["O", 0.4544, 0.2932, 0.8612], ["Al", 0.1225, 0.1483, 0.7924], ["O", 0.6563, 0.3438, 0.6518], ["O", 0.9978, 0.1421, 0.8181], ["O", 0.801, 0.8824, 0.9078], ["O", 0.0019, 0.5331, 0.963], ["O", 0.1826, 0.8131, 0.6467], ["Dy", 0.8561, 0.3692, 0.6806], ["O", 0.479, 0.9813, 0.6514], ["Dy", 0.6513, 0.5422, 0.6844], ["Dy", 0.8608, 0.4939, 0.8031], ["O", 0.0098, 0.991, 0.6506], ["O", 0.6966, 0.857, 0.9628], ["O", 0.4304, 0.7903, 0.6986], ["O", 0.9242, 0.7967, 0.8335], ["O", 0.1653, 0.0564, 0.8754], ["Dy", 0.6211, 0.8693, 0.8819], ["O", 0.471, 0.1419, 0.9081], ["O", 0.9865, 0.8403, 0.7265], ["O", 0.809, 0.5106, 0.8537], ["O", 0.1181, 0.6543, 0.8327], ["O", 0.8419, 0.1611, 0.964], ["Dy", 0.681, 0.6757, 0.9331], ["O", 0.1161, 0.2412, 0.7603], ["O", 0.4005, 0.8472, 0.9055], ["O", 0.8565, 0.9958, 0.7099], ["O", 0.3868, 0.9046, 0.7632], ["Al", 0.3407, 0.169, 0.8892], ["Dy", 0.2214, 0.9682, 0.743], ["Al", 0.5685, 0.9414, 0.7629], ["O", 0.7223, 0.1151, 0.7605], ["Al", 0.328, 0.8219, 0.671], ["O", 0.5375, 0.351, 0.713], ["Dy", 0.116, 0.8446, 0.8616], ["Al", 0.878, 0.6313, 0.7376], ["O", 0.4056, 0.5246, 0.7003], ["Dy", 0.3471, 0.3425, 0.7401], ["Al", 0.5061, 0.011, 0.9259]]}, "structure_after_r2scan": {"lattice_angstrom": [[9.228, 5.328, 0.0], [-9.228, 5.328, 0.0], [0.0, 0.0, 44.732]], "sites_fractional": [["Si", 0.9988, 0.4984, 0.6124], ["Si", 0.1686, 0.8276, 0.6107], ["Si", 0.9998, 0.9949, 0.6138], ["Si", 0.1664, 0.3322, 0.6123], ["Si", 0.33, 0.6646, 0.6106], ["Si", 0.33, 0.1658, 0.612], ["Si", 0.5002, 0.4994, 0.6105], ["Si", 0.665, 0.8301, 0.6142], ["Si", 0.496, 0.9957, 0.6136], ["Si", 0.6635, 0.3339, 0.6147], ["Si", 0.8304, 0.6644, 0.6126], ["Si", 0.8333, 0.1627, 0.6152], ["C", 0.165, 0.6621, 0.5969], ["C", 0.3331, 0.9989, 0.5985], ["C", 0.163, 0.1643, 0.5987], ["C", 0.332, 0.4986, 0.5979], ["C", 0.4988, 0.832, 0.599], ["C", 0.4991, 0.3319, 0.5984], ["C", 0.666, 0.6663, 0.5982], ["C", 0.833, 0.9972, 0.6001], ["C", 0.6653, 0.165, 0.6014], ["C", 0.8304, 0.4974, 0.5991], ["C", 0.0005, 0.83, 0.5991], ["C", 0.9981, 0.3296, 0.5995], ["Si", 0.1662, 0.6656, 0.5555], ["Si", 0.3337, 0.9999, 0.5563], ["Si", 0.1653, 0.1661, 0.5565], ["Si", 0.3328, 0.4997, 0.5558], ["Si", 0.5001, 0.8335, 0.5565], ["Si", 0.5005, 0.3332, 0.5563], ["Si", 0.6669, 0.667, 0.5563], ["Si", 0.8335, 0.9998, 0.5572], ["Si", 0.6665, 0.1664, 0.5575], ["Si", 0.8322, 0.4992, 0.5567], ["Si", 1.0, 0.8328, 0.5565], ["Si", 0.9992, 0.3319, 0.5568], ["C", 0.1667, 0.5, 0.5424], ["C", 0.3333, 0.8333, 0.5424], ["C", 0.1667, 1.0, 0.5424], ["C", 0.3333, 0.3333, 0.5424], ["C", 0.5, 0.6667, 0.5424], ["C", 0.5, 0.1667, 0.5424], ["C", 0.6667, 0.5, 0.5424], ["C", 0.8333, 0.8333, 0.5424], ["C", 0.6667, 1.0, 0.5424], ["C", 0.8333, 0.3333, 0.5424], ["C", 0.0, 0.6667, 0.5424], ["C", 0.0, 0.1667, 0.5424], ["Si", 0.1667, 0.5, 0.5001], ["Si", 0.3333, 0.8333, 0.5001], ["Si", 0.1667, 1.0, 0.5001], ["Si", 0.3333, 0.3333, 0.5001], ["Si", 0.5, 0.6667, 0.5001], ["Si", 0.5, 0.1667, 0.5001], ["Si", 0.6667, 0.5, 0.5001], ["Si", 0.8333, 0.8333, 0.5001], ["Si", 0.6667, 1.0, 0.5001], ["Si", 0.8333, 0.3333, 0.5001], ["Si", 0.0, 0.6667, 0.5001], ["Si", 0.0, 0.1667, 0.5001], ["C", 0.1667, 0.6667, 0.486], ["C", 0.3333, 0.0, 0.486], ["C", 0.1667, 0.1667, 0.486], ["C", 0.3333, 0.5, 0.486], ["C", 0.5, 0.8333, 0.486], ["C", 0.5, 0.3333, 0.486], ["C", 0.6667, 0.6667, 0.486], ["C", 0.8333, 0.0, 0.486], ["C", 0.6667, 0.1667, 0.486], ["C", 0.8333, 0.5, 0.486], ["C", 0.0, 0.8333, 0.486], ["C", 0.0, 0.3333, 0.486], ["Si", 0.1667, 0.6667, 0.4438], ["Si", 0.3333, 0.0, 0.4438], ["Si", 0.1667, 0.1667, 0.4438], ["Si", 0.3333, 0.5, 0.4438], ["Si", 0.5, 0.8333, 0.4438], ["Si", 0.5, 0.3333, 0.4438], ["Si", 0.6667, 0.6667, 0.4438], ["Si", 0.8333, 0.0, 0.4438], ["Si", 0.6667, 0.1667, 0.4438], ["Si", 0.8333, 0.5, 0.4438], ["Si", 0.0, 0.8333, 0.4438], ["Si", 0.0, 0.3333, 0.4438], ["C", 1.0, 0.5, 0.4298], ["C", 0.1667, 0.8333, 0.4298], ["C", 0.0, 0.0, 0.4298], ["C", 0.1667, 0.3333, 0.4298], ["C", 0.3333, 0.6667, 0.4298], ["C", 0.3333, 0.1667, 0.4298], ["C", 0.5, 0.5, 0.4298], ["C", 0.6667, 0.8333, 0.4298], ["C", 0.5, 1.0, 0.4298], ["C", 0.6667, 0.3333, 0.4298], ["C", 0.8333, 0.6667, 0.4298], ["C", 0.8333, 0.1667, 0.4298], ["Si", 1.0, 0.5, 0.3875], ["Si", 0.1667, 0.8333, 0.3875], ["Si", 0.0, 0.0, 0.3875], ["Si", 0.1667, 0.3333, 0.3875], ["Si", 0.3333, 0.6667, 0.3875], ["Si", 0.3333, 0.1667, 0.3875], ["Si", 0.5, 0.5, 0.3875], ["Si", 0.6667, 0.8333, 0.3875], ["Si", 0.5, 1.0, 0.3875], ["Si", 0.6667, 0.3333, 0.3875], ["Si", 0.8333, 0.6667, 0.3875], ["Si", 0.8333, 0.1667, 0.3875], ["C", 0.1667, 0.6667, 0.3734], ["C", 0.3333, 0.0, 0.3734], ["C", 0.1667, 0.1667, 0.3734], ["C", 0.3333, 0.5, 0.3734], ["C", 0.5, 0.8333, 0.3734], ["C", 0.5, 0.3333, 0.3734], ["C", 0.6667, 0.6667, 0.3734], ["C", 0.8333, 0.0, 0.3734], ["C", 0.6667, 0.1667, 0.3734], ["C", 0.8333, 0.5, 0.3734], ["C", 0.0, 0.8333, 0.3734], ["C", 0.0, 0.3333, 0.3734], ["H", 0.1667, 0.6667, 0.3495], ["H", 0.3333, 0.0, 0.3495], ["H", 0.1667, 0.1667, 0.3495], ["H", 0.3333, 0.5, 0.3495], ["H", 0.5, 0.8333, 0.3495], ["H", 0.5, 0.3333, 0.3495], ["H", 0.6667, 0.6667, 0.3495], ["H", 0.8333, 0.0, 0.3495], ["H", 0.6667, 0.1667, 0.3495], ["H", 0.8333, 0.5, 0.3495], ["H", 0.0, 0.8333, 0.3495], ["H", 0.0, 0.3333, 0.3495], ["Si", 0.0015, 0.5078, 0.0005], ["Si", 0.1693, 0.8365, 0.9992], ["Si", 0.0021, 0.0027, 0.0002], ["Si", 0.1693, 0.3355, 0.001], ["Si", 0.3359, 0.6694, 0.9995], ["Si", 0.3318, 0.1683, 0.0013], ["Si", 0.4999, 0.4996, 0.0006], ["Si", 0.6716, 0.8382, 0.9996], ["Si", 0.4991, 0.0004, 0.9993], ["Si", 0.6608, 0.3307, 0.9984], ["Si", 0.8386, 0.6689, 0.9993], ["Si", 0.8328, 0.1646, 0.0005], ["C", 0.1693, 0.6702, 0.0141], ["C", 0.3336, 0.002, 0.0137], ["C", 0.1663, 0.168, 0.015], ["C", 0.3349, 0.5023, 0.014], ["C", 0.5029, 0.8353, 0.0135], ["C", 0.4991, 0.3337, 0.0147], ["C", 0.6694, 0.6683, 0.0126], ["C", 0.8358, 0.0013, 0.0148], ["C", 0.667, 0.1677, 0.0132], ["C", 0.8308, 0.4992, 0.0131], ["C", 0.0017, 0.8354, 0.0137], ["C", 0.0006, 0.3374, 0.0129], ["Si", 0.1673, 0.6675, 0.0561], ["Si", 0.333, 1.0, 0.056], ["Si", 0.1665, 0.1666, 0.0567], ["Si", 0.3336, 0.5003, 0.0562], ["Si", 0.5007, 0.8337, 0.0558], ["Si", 0.4998, 0.3331, 0.0564], ["Si", 0.6674, 0.667, 0.0558], ["Si", 0.8335, 0.9999, 0.0565], ["Si", 0.6665, 0.1668, 0.0557], ["Si", 0.8323, 0.4995, 0.0558], ["Si", 0.0002, 0.8336, 0.056], ["Si", 1.0, 0.3343, 0.056], ["C", 0.1667, 0.5, 0.0702], ["C", 0.3333, 0.8333, 0.0702], ["C", 0.1667, 1.0, 0.0702], ["C", 0.3333, 0.3333, 0.0702], ["C", 0.5, 0.6667, 0.0702], ["C", 0.5, 0.1667, 0.0702], ["C", 0.6667, 0.5, 0.0702], ["C", 0.8333, 0.8333, 0.0702], ["C", 0.6667, 1.0, 0.0702], ["C", 0.8333, 0.3333, 0.0702], ["C", 0.0, 0.6667, 0.0702], ["C", 0.0, 0.1667, 0.0702], ["Si", 0.1667, 0.5, 0.1126], ["Si", 0.3333, 0.8333, 0.1126], ["Si", 0.1667, 1.0, 0.1126], ["Si", 0.3333, 0.3333, 0.1126], ["Si", 0.5, 0.6667, 0.1126], ["Si", 0.5, 0.1667, 0.1126], ["Si", 0.6667, 0.5, 0.1126], ["Si", 0.8333, 0.8333, 0.1126], ["Si", 0.6667, 1.0, 0.1126], ["Si", 0.8333, 0.3333, 0.1126], ["Si", 0.0, 0.6667, 0.1126], ["Si", 0.0, 0.1667, 0.1126], ["C", 0.1667, 0.6667, 0.1267], ["C", 0.3333, 0.0, 0.1267], ["C", 0.1667, 0.1667, 0.1267], ["C", 0.3333, 0.5, 0.1267], ["C", 0.5, 0.8333, 0.1267], ["C", 0.5, 0.3333, 0.1267], ["C", 0.6667, 0.6667, 0.1267], ["C", 0.8333, 0.0, 0.1267], ["C", 0.6667, 0.1667, 0.1267], ["C", 0.8333, 0.5, 0.1267], ["C", 0.0, 0.8333, 0.1267], ["C", 0.0, 0.3333, 0.1267], ["Si", 0.1667, 0.6667, 0.1689], ["Si", 0.3333, 0.0, 0.1689], ["Si", 0.1667, 0.1667, 0.1689], ["Si", 0.3333, 0.5, 0.1689], ["Si", 0.5, 0.8333, 0.1689], ["Si", 0.5, 0.3333, 0.1689], ["Si", 0.6667, 0.6667, 0.1689], ["Si", 0.8333, 0.0, 0.1689], ["Si", 0.6667, 0.1667, 0.1689], ["Si", 0.8333, 0.5, 0.1689], ["Si", 0.0, 0.8333, 0.1689], ["Si", 0.0, 0.3333, 0.1689], ["C", 1.0, 0.5, 0.1828], ["C", 0.1667, 0.8333, 0.1828], ["C", 0.0, 0.0, 0.1828], ["C", 0.1667, 0.3333, 0.1828], ["C", 0.3333, 0.6667, 0.1828], ["C", 0.3333, 0.1667, 0.1828], ["C", 0.5, 0.5, 0.1828], ["C", 0.6667, 0.8333, 0.1828], ["C", 0.5, 1.0, 0.1828], ["C", 0.6667, 0.3333, 0.1828], ["C", 0.8333, 0.6667, 0.1828], ["C", 0.8333, 0.1667, 0.1828], ["Si", 1.0, 0.5, 0.2251], ["Si", 0.1667, 0.8333, 0.2251], ["Si", 0.0, 0.0, 0.2251], ["Si", 0.1667, 0.3333, 0.2251], ["Si", 0.3333, 0.6667, 0.2251], ["Si", 0.3333, 0.1667, 0.2251], ["Si", 0.5, 0.5, 0.2251], ["Si", 0.6667, 0.8333, 0.2251], ["Si", 0.5, 1.0, 0.2251], ["Si", 0.6667, 0.3333, 0.2251], ["Si", 0.8333, 0.6667, 0.2251], ["Si", 0.8333, 0.1667, 0.2251], ["C", 0.1667, 0.6667, 0.2392], ["C", 0.3333, 0.0, 0.2392], ["C", 0.1667, 0.1667, 0.2392], ["C", 0.3333, 0.5, 0.2392], ["C", 0.5, 0.8333, 0.2392], ["C", 0.5, 0.3333, 0.2392], ["C", 0.6667, 0.6667, 0.2392], ["C", 0.8333, 0.0, 0.2392], ["C", 0.6667, 0.1667, 0.2392], ["C", 0.8333, 0.5, 0.2392], ["C", 0.0, 0.8333, 0.2392], ["C", 0.0, 0.3333, 0.2392], ["H", 0.1667, 0.6667, 0.2632], ["H", 0.3333, 0.0, 0.2632], ["H", 0.1667, 0.1667, 0.2632], ["H", 0.3333, 0.5, 0.2632], ["H", 0.5, 0.8333, 0.2632], ["H", 0.5, 0.3333, 0.2632], ["H", 0.6667, 0.6667, 0.2632], ["H", 0.8333, 0.0, 0.2632], ["H", 0.6667, 0.1667, 0.2632], ["H", 0.8333, 0.5, 0.2632], ["H", 0.0, 0.8333, 0.2632], ["H", 0.0, 0.3333, 0.2632], ["O", 0.8358, 0.1604, 0.6526], ["O", 0.819, 0.8542, 0.7762], ["O", 0.1205, 0.9731, 0.7883], ["O", 0.001, 0.5006, 0.6482], ["O", 0.0081, 0.1553, 0.919], ["O", 0.0343, 0.6906, 0.9037], ["Dy", 0.0578, 0.1594, 0.684], ["Al", 0.4841, 0.3315, 0.9443], ["O", 0.0139, 0.3231, 0.7051], ["O", 0.3758, 0.6157, 0.8212], ["O", 0.2688, 0.9098, 0.6975], ["O", 0.858, 0.6723, 0.9616], ["Al", 0.8216, 0.008, 0.9378], ["O", 0.6173, 0.6481, 0.86], ["O", 0.3376, 0.6682, 0.9637], ["O", 0.653, 0.2465, 0.8049], ["O", 0.3101, 0.2683, 0.9152], ["Al", 0.3448, 0.6713, 0.9257], ["O", 0.828, 0.4313, 0.7504], ["Dy", 0.3254, 0.7892, 0.8096], ["Dy", 0.4074, 0.4643, 0.8796], ["O", 0.3961, 0.1812, 0.7636], ["O", 0.4917, 0.5054, 0.6473], ["Al", 0.1593, 0.1764, 0.944], ["Dy", 0.4242, 0.1773, 0.8163], ["Dy", 0.6724, 0.3274, 0.8875], ["O", 0.5922, 0.4451, 0.9122], ["Dy", 0.0174, 0.8033, 0.6775], ["O", 0.6593, 0.8293, 0.6503], ["O", 0.1603, 0.8289, 0.9628], ["Al", 0.4441, 0.6665, 0.7243], ["O", 0.0111, 0.0189, 0.9633], ["O", 0.324, 0.6579, 0.6485], ["O", 0.769, 0.0478, 0.8567], ["O", 0.3899, 0.56, 0.7577], ["O", 0.3258, 0.9554, 0.8361], ["O", 0.3252, 0.1691, 0.6477], ["O", 0.7174, 0.6494, 0.729], ["O", 0.5757, 0.8875, 0.8005], ["Dy", 0.1828, 0.4073, 0.8136], ["Dy", 0.9972, 0.347, 0.9375], ["Al", 0.9454, 0.8197, 0.7938], ["O", 0.228, 0.1447, 0.7103], ["O", 0.6326, 0.3226, 0.9622], ["Dy", 0.053, 0.5119, 0.8751], ["O", 0.6817, 0.5583, 0.8055], ["Al", 0.8123, 0.8449, 0.7361], ["O", 0.1879, 0.5244, 0.9113], ["O", 0.1499, 0.3624, 0.8606], ["O", 0.6469, 0.158, 0.704], ["O", 0.5042, 0.4911, 0.9638], ["Al", 0.3416, 0.5099, 0.6631], ["Dy", 0.7738, 0.1131, 0.8123], ["O", 0.8248, 0.6686, 0.6491], ["Dy", 0.5699, 0.6727, 0.7915], ["Dy", 0.9967, 0.1206, 0.8701], ["O", 0.959, 0.6819, 0.7744], ["Al", 0.746, 0.6211, 0.8423], ["O", 0.2866, 0.2751, 0.8089], ["O", 0.4832, 0.6429, 0.9106], ["O", 0.6796, 0.0273, 0.9173], ["O", 0.4879, 0.9969, 0.9638], ["O", 0.8771, 0.3431, 0.8976], ["Dy", 0.6657, 0.9707, 0.6854], ["O", 0.1865, 0.3484, 0.6498], ["Al", 0.0206, 0.687, 0.9437], ["O", 0.606, 0.8172, 0.7402], ["Dy", 0.6167, 0.2422, 0.7484], ["O", 0.1678, 0.3262, 0.9642], ["Dy", 0.942, 0.2686, 0.7495], ["O", 0.3237, 0.184, 0.9642], ["O", 0.8852, 0.5757, 0.6991], ["O", 0.9625, 0.3512, 0.797], ["Dy", 0.4394, 0.1474, 0.6826], ["O", 0.4534, 0.28, 0.8616], ["Al", 0.1219, 0.1357, 0.7934], ["O", 0.6562, 0.3398, 0.6522], ["O", 0.9927, 0.1275, 0.8181], ["O", 0.8025, 0.8739, 0.908], ["O", 0.0017, 0.5261, 0.963], ["O", 0.1822, 0.8112, 0.6471], ["Dy", 0.8573, 0.3625, 0.6807], ["O", 0.4793, 0.9782, 0.6515], ["Dy", 0.652, 0.5321, 0.6836], ["Dy", 0.8574, 0.4813, 0.8031], ["O", 0.0077, 0.9861, 0.6506], ["O", 0.6972, 0.849, 0.963], ["O", 0.4288, 0.7844, 0.6987], ["O", 0.9175, 0.7831, 0.8332], ["O", 0.1624, 0.0431, 0.8757], ["Dy", 0.6197, 0.8577, 0.8827], ["O", 0.4696, 0.1284, 0.9078], ["O", 0.9857, 0.8327, 0.7268], ["O", 0.8043, 0.4981, 0.8537], ["O", 0.1123, 0.6439, 0.8323], ["O", 0.8408, 0.1546, 0.9641], ["Dy", 0.6818, 0.6671, 0.9334], ["O", 0.1201, 0.2354, 0.7618], ["O", 0.4028, 0.836, 0.906], ["O", 0.859, 0.9937, 0.7108], ["O", 0.386, 0.901, 0.7631], ["Al", 0.3379, 0.1552, 0.8895], ["Dy", 0.2209, 0.9651, 0.7427], ["Al", 0.5651, 0.9302, 0.7625], ["O", 0.7186, 0.1031, 0.7605], ["Al", 0.3284, 0.8177, 0.6708], ["O", 0.5357, 0.3414, 0.713], ["Dy", 0.1092, 0.8297, 0.8614], ["Al", 0.8741, 0.6206, 0.7375], ["O", 0.3995, 0.5155, 0.7002], ["Dy", 0.3465, 0.3351, 0.7393], ["Al", 0.5069, 0.0005, 0.9262]]}, "definitions": "The barrier for holes is the channel's valence edge less the insulator's, and that for electrons is the insulator's conduction edge less the channel's. By our own rule, the glass's valence edge passes over one filled level for every 20 anions, which in oxides usually puts it 0.2 to 0.7 eV under the highest, and with nitrogen can put it further. Its conduction edge passes over up to as many empty levels that are spread over fewer than ten atoms.", "run_times": ["r²SCAN and HSE06 on the channel's crystal in our DFT code (8 atoms): 8 s on 16 vCPUs (Intel Xeon).", "melt, quench and vibrations of the glass with PET-MAD, 6 runs (105 atoms): 849 to 992 s each on 4 vCPUs (Intel Xeon).", "r²SCAN relaxation of the glass in our DFT code, 6 runs (105 atoms): 105 to 225 s each on 16 vCPUs (AMD EPYC).", "levels of the glass in our DFT code, once with HSE06 and twice with dielectric-dependent PBE0, 6 runs (105 atoms): 198 to 584 s each on 16 vCPUs (AMD EPYC, Intel Xeon).", "melt and quench of the insulator on the channel with PET-MAD, 10 runs (280 atoms): 1,098 to 1,620 s each on 16 vCPUs (AMD EPYC).", "r²SCAN relaxation of the stack in our DFT code, 10 runs (376 atoms): 215 to 518 s each on 16 vCPUs (Intel Xeon)."]}